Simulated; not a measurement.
{"formula": "Zr3Pd2", "space_group": "P4/mbm", "property": "optical response and colour of a metal", "method": {"name": "r²SCAN", "program": "dft", "known_error": "In our tests on 21 metals, its reflectance near 633 nm missed the measured one by 4 percentage points in the median, but by 19 to 28 in copper, TiN and AuAl₂, and in an earlier test by 38 in VN."}, "notes": ["The spectrum is that of independent particles, without local fields or spin–orbit coupling. The free electrons' damping isn't calculated, but taken as 0.1 eV. The transitions between bands are smeared by 0.1 eV, and their lifetimes, which would smooth peaks and dips, are left out.", "A reflectance is a flat surface's at normal incidence, and the colour is that of its mirror reflection in daylight. They and ε are means over polarisations. The film is free-standing and has that mean ε, and the sunlight is AM1.5G. The sphere is far smaller than the wavelength, and a value for a range is a mean over photon energy. The dip is the lowest clear local minimum from 390 to 750 nm, and its place is only rough.", "The lowest plasmon is taken as the first energy at which ε₁ rises through zero with an ε₂ under 2, or under 5 if that zero is sharp. The strongest peak of energy loss can lie far higher. Over 8 eV ε₁ often grazes zero, so the plasmon can be many eV wide, and another zero could have counted. Its energy hasn't been tested against measurement."], "values": {"unscreened_plasma_energy_of_free_electrons_eV": 2.61, "least_unscreened_plasma_energy_over_polarisations_eV": 2.28, "polarisation_of_plasmon_and_onset": "along c", "lowest_plasmon_eV": 11.52, "interband_onset_eV": null, "reflectance_percent": {"450 nm": 47, "550 nm": 58, "633 nm": 61, "650 nm": 61}, "permittivity_at_633_nm": {"ε1": -7.0, "ε2": 21}, "dip_in_reflectance": {"wavelength_nm": 410, "reflectance_percent": 40}, "interband_ε2": {"0.5 eV": 89, "0.75 eV": 59, "1 eV": 60, "1.25 eV": 40, "1.5 eV": 31, "2 eV": 21, "3 eV": 10, "5 eV": 8.3}, "plasmonic_quality_−ε1/ε2_at_633_nm": 0.33, "colour_CIELAB": {"L*": 81, "a*": -1, "b*": 11, "C*": 11}, "sunlight_absorbed_by_an_opaque_piece_percent": 38, "daylight_through_a_10_nm_film_percent": 26, "width_of_hyperbolic_range_eV": 0.0, "absorption_of_a_small_sphere_in_water_um2_per_um3": {"400 to 700 nm": 19, "700 to 1350 nm": 4.1}, "mean_interband_ε2_from_800_to_2500_nm": 54}, "structure": {"cell": {"a": 7.707, "c": 3.335}, "sites": [["Zr", "2a", 0, 0, 0], ["Zr", "4h", 0.1702, 0.6702, 0.5], ["Pd", "4g", 0.3726, 0.8726, 0]], "relaxed_in": "r²SCAN", "starting_structure": "a calculated one from the Alexandria database"}, "ground_state": {"method": "r²SCAN", "program": "dft", "energy_above_hull_meV_per_atom": 55, "magnetic_order": "none"}, "notes_on_the_results": {"notes": ["The free electrons' plasma energy is 2.61 eV (2.3 across c and 3.2 along c). The plasmon is given for light polarised along c, where the crystal conducts best. That polarisation's ε₁ first rises through zero at 2.99 eV, but with an ε₂ of 9.4 that is too damped to count as a plasmon. The lowest zero that is sharp, or has little loss, is the plasmon at 11.52 eV.", "Up to 8 eV, the mean ε₂ of the transitions between bands has a local peak of 14 at 4.0 eV. For light polarised along c, the ε₂ of the transitions between bands is already over 1 at 0.3 eV, the lowest energy that is looked at, so no onset is given. A clear window, in which it stays under 1 just above the plasmon, is looked for only where the plasmon lies under 5 eV.", "At 633 nm, by axis, ε is −3.9 + 19i across c and −13 + 25i along c. Depending on the polarisation, it reflects 57% across c and 68% along c, a contrast of 11 points.", "Between 0.5 and 5 eV, a small sphere of it in water absorbs with its most prominent peak at 2.84 eV, where its cross-section for each volume is 29 μm² per μm³ and ε is −3.0 + 9.1i for the polarisation that absorbs most. By 5 eV that cross-section has risen further, to 64. The sphere's plasmon needs ε₁ near −3.5 and a small ε₂.", "From 0.3 eV, the lowest energy that is looked at, to 0.96 eV, ε₁ is negative for one polarisation and positive for another, and that is the widest of several such stretches. But to count as hyperbolic it has to be larger in size than ε₂ in both, and no such range is 0.05 eV wide. Within that stretch it comes nearest at 0.72 eV, where ε is 15 + 55i across c and −20 + 75i along c."]}, "run_times": {"this_property": ["r²SCAN single point with independent-particle optics (10 atoms, 288 k-points, 144-point k-mesh for the optics, 182 bands, k·p interpolation between the k-points): 1.9 min on 4 vCPUs (AMD EPYC)."]}}